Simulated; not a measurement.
{"formula": "Ba2AlUO6", "space_group": "Fm-3m", "property": "relaxed structure and formation energy", "method": {"name": "r²SCAN+U (U = 1 eV on uranium)", "program": "dft", "known_error": "On oxides and halides of Ce and uranium in our tests, it missed measured formation enthalpies by 0.04 eV per atom on average."}, "notes": ["A learned potential took the relaxation's first steps, and DFT finished it. No distortion of lower symmetry was looked for, except any that an order of spins or orbitals brings, so the crystal may be unstable against one.", "The values with spin–orbit coupling rest on a further run, with no atom moved and the spins started along c. All the others leave it out.", "The hull is built from a list of measured and predicted phases of these elements, in the same method. Most of those were relaxed by a learned potential and then loosely by DFT, which in a few left the potential's cell as it was.", "The energies of the metals with a U, and of O₂, F₂ and Cl₂, each have a shift that is fitted to measured formation enthalpies.", "The formation energy is relative to bcc Ba, fcc Al, uranium's fitted energy and O₂'s fitted energy.", "Our list of phases has no other structure of this formula, so none was compared.", "The moments on uranium are the spins alone, without the orbital moment, which opposes the spin and is usually as large or larger. The real moments on uranium, and their order, may be quite different, or they may vanish.", "Uranium has no stable isotope, so this crystal is radioactive.", "Its gap is called direct or indirect in the zone of the magnetic cell, which is twice as large as the crystal's primitive cell and folds its bands.", "The formation energy isn't corrected for spin–orbit coupling.", "In our tests on UO₂, CeO₂ and CeF₃, the gap in r²SCAN+U was about 1 to 3 eV too narrow (against the measured gaps in Chen and Kaltsoyannis, J. Phys. Chem. C 126, 11426, 2022; Lukens et al., Chemical Science, 2023; and Itoh et al., Journal of Luminescence, 2009).", "With spin–orbit coupling a gap in r²SCAN+U is usually too narrow, so it needn't be nearer the real one than the gap without.", "r²SCAN+U can choose the wrong magnetic order, or give one to a crystal that really has none."], "caution": "Some of these results are doubtful; see the notes after them.", "values": {"formation_energy_eV_per_atom": -3.437, "energy_above_hull_meV_per_atom": 0, "band_gap_eV": 2.85, "gap_is_direct": false, "least_direct_gap_eV": 2.87, "density_g_per_cm3": 7.56, "volume_Å3_per_atom": 13.96, "magnetic_order": "antiferromagnetic", "kind_of_order_is_decided_in_this_method": true, "net_moment_μB_per_formula_unit": 0.0, "band_gap_with_spin_orbit_eV": 2.57, "dimensions_of_bonding": 3, "is_polar": false, "nearest_neighbours_Å": {"Al–O": 1.96, "U–O": 2.16, "Ba–O": 2.91}, "neighbours": {"Ba": "12 O at 2.91 Å [BaO₁₂ cuboctahedron]", "Al": "6 O at 1.96 Å [AlO₆ octahedron]", "U": "6 O at 2.16 Å [UO₆ octahedron]", "O": "1 Al at 1.96 Å, 1 U at 2.16 Å and 4 Ba at 2.91 Å"}, "shortest_distances_of_other_pairs_Å": {"Ba–Al": 3.57, "Ba–U": 3.57}, "lowest_mixture_of_other_formulas": [{"formula": "Ba2U2O7", "space_group": "Imma", "share_of_atoms": 0.55, "formation_energy_eV_per_atom": -3.538, "structure_is_from": "the Materials Project"}, {"formula": "Ba3Al4O9", "space_group": "P-1", "share_of_atoms": 0.32, "formation_energy_eV_per_atom": -3.356, "structure_is_by_analogy": true}, {"formula": "Ba4Al2O7", "space_group": "Cmce", "share_of_atoms": 0.13, "formation_energy_eV_per_atom": -3.185, "structure_is_from": "the Materials Project"}], "energy_above_that_mixture_meV_per_atom": -4}, "structure": {"cell": {"a": 8.235}, "sites": [["Ba", "8c", 0.25, 0.25, 0.25], ["Al", "4a", 0, 0, 0], ["U", "4b", 0.5, 0.5, 0.5], ["O", "24e", 0.2378, 0, 0]], "relaxed_in": "r²SCAN+U (U = 1 eV on uranium)", "before_relaxation": {"source": "a calculated one from the Alexandria database", "space_group": "Fm-3m", "cell": {"a": 8.304}, "sites": [["Ba", "8c", 0.25, 0.25, 0.25], ["Al", "4a", 0, 0, 0], ["U", "4b", 0.5, 0.5, 0.5], ["O", "24e", 0.2387, 0, 0]]}}, "notes_on_the_results": {"notes": ["The lowest orders that were compared lie within 1 meV per magnetic atom of each other, so in this method the crystal would order only below about 10 K, if at all, unless other pairs of spins couple more strongly.", "Through its 12 O, Ba shares faces with 6 Ba, 4 Al and 4 U, and corners with 12 Ba. Through its 6 O, Al shares faces with 8 Ba, and corners with 6 U. Through its 6 O, U shares faces with 8 Ba, and corners with 6 Al.", "Occupations of the f shells' natural orbitals, out of 1 for each spin, with U = 1 eV on uranium: U, majority 1.00, 0.22 × 3, 0.09 × 3 and minority 0.17 × 3, 0.09 × 3, 0.00. These 5f orbitals are found without spin–orbit coupling, which would mix them, so the real states are combinations of them.", "The electrons with a U may settle in several states, and this is the lowest that a search found in this cell."]}, "run_times": {"relaxation_and_ground_state": ["The learned potential PET-OMat, first guess at the structure, which DFT may not use (10 atoms): 9 s on 4 vCPUs (Intel Xeon).", "r²SCAN+U single point, 10 runs: from 4 s (10 atoms, 4×4×4 k-mesh, light settings) to 26 s (10 atoms, 8×8×8 k-mesh, spin-polarised) on 4 vCPUs (Intel Xeon), summing to 2.7 min.", "r²SCAN+U single point (20 atoms, 256 k-points, spin-polarised): 41 s on 16 vCPUs (Intel Xeon).", "r²SCAN+U search for the lowest filling of the orbitals, 2 runs (16 k-points, spin-polarised, light settings): 9 s (20 atoms) and 32 s (10 atoms) on 4 vCPUs (Intel Xeon).", "r²SCAN+U relaxation (10 atoms, 4×4×4 k-mesh, spin-polarised, 5 steps): 42 s on 4 vCPUs (Intel Xeon).", "r²SCAN+U single point with band energies, 3 runs (20 atoms, 256 k-points, spin-polarised): from 32 s (bands at 40 k-points) to 53 s (bands at 31 k-points) on 16 vCPUs (Intel Xeon), summing to 2.3 min.", "r²SCAN+U single point with band energies (20 atoms, 25 k-points, bands at 11 k-points, spin-polarised): 54 s on 4 vCPUs (Intel Xeon).", "r²SCAN+U+SOC single point with band energies, 2 runs (20 atoms, 25 k-points): 88 s (bands at 11 k-points) and 13 min (with a search for the band edges over many further k-points) on 16 vCPUs (Intel Xeon).", "Together these used 5.1 vCPU-hours."]}}